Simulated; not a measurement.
{"material": "amorphous SiO₂/largely crystalline HfO₂ with an oxide layer of Ag", "family": "dipole layers between amorphous silica and largely crystalline hafnia", "design": {"dopant": "Ag", "codopant": null, "share": 50}, "added_cations_1e14_per_cm2": {"Ag": 7.26}, "method": "Learned potentials made this structure. NEP89 quenched the two films, and PET-MAD relaxed them, and then, with every mass set to 25 u, melted the middle of the stack at 5000 K, held it at 3200 K for 4.5 ps, cooled it to 1400 K in 9 ps and then to 100 K, and relaxed it. r²SCAN at 500 eV (PAW, Γ point, dipole correction) then relaxed it for up to 12 steps, towards 0.12 eV/Å. Atoms tagged 0 stayed where the potentials put them, and those tagged 2 moved as one body. The undoped stacks' and crystalline oxides' values were calculated beforehand in the DFT code, with the same PAW files. A threshold shift is the vacuum step of a blank, which is the same stack with a layer of HfO₂, less this stack's.", "check_against_measurements": "This method missed its check: for six elements, differences between mean shifts were 0.32 V off, where 0.25 was allowed and predicting no change gives 0.44. That supports a large change's direction, and not its size. The other quantities are unchecked. No measured shift was compared for Ag.", "limits": "There is no silicon channel, gate metal or fixed charge, and the layer was put at the interface by hand. The potentials have no explicit long-range electrostatics. PET-MAD's energies favour large dipoles more than r²SCAN's do, so it probably exaggerates differences between layers. The slab's free faces can set its gap. The melt's height is fixed by an assumed volume for each oxide, which the added thickness mostly repeats.", "note": "This is one small glass. Its step scatters from glass to glass by 0.6 to 1.2 V, depending on the layer, so only the mean of many is a prediction. A state's shares are as the DFT code divides it among the atoms, and another division would give other shares.", "zero_of_the_shifts": "The blank only adds HfO₂ to HfO₂, which should shift nothing, yet its vacuum step lies 0.26 ± 0.05 V from that of the stack with no layer, for an unknown cause. So the zero of these shifts is unsure by about that much, and those from the blank were mostly more negative than the measured ones.", "threshold_shift_of_all_cells_V": {"mean": -0.943, "standard_error": 0.082, "cells": 121, "mean_from_the_stack_with_no_layer": -0.669}, "r2SCAN": {"vacuum_step_hafnia_less_silica_eV": -1.218, "slab_gap_eV": 1.892, "highest_filled_state_shares": {"O": 0.43, "Si": 0.03, "Hf": 0.0, "Ag": 0.54}, "lowest_empty_state_shares": {"O": 0.41, "Si": 0.02, "Hf": 0.05, "Ag": 0.52}, "threshold_shift_V": -0.244, "largest_force_left_eV_per_angstrom": 0.096, "dopants": {"Ag": {"effective_coordination_number": 3.41, "oxygen_bond_angstrom": 2.323, "share_of_its_oxygens_on_Si": 0.43, "share_of_its_oxygens_on_Hf": 0.61}}, "Si_O_Si_bridges": 45, "oxygens_on_one_Si": 6, "O_O_bonds": 0}, "structure_from_the_learned_potentials": {"cell_angstrom": [10.5, 10.5, 29.0], "elements": "O Si O O O O O O O O O O O Si Si Si O O Si Si O O O O Si Si O Si Si O Si O Si O O O O Si O Si Si O O O Si O O O O O Si O O O O O O O Si O Si O Si O O Si Si Si Si O O O Hf O O Hf Hf O O O O O O O O O O O O Hf O O O Hf O Hf O O O O O O Hf O Hf O O Hf Hf Hf O O Hf O O O Hf Hf O O O O Hf O Hf Hf O Hf O Hf O Hf O O Hf Hf O O O Hf O O O Hf O Ag Ag O Ag Ag Ag O O Ag Ag Ag", "tags": "011001110001000011001101111100011001001110000010100101100001111000110011111211222221112122211112112122211122112122221122112121221122211222111212111111111111", "positions_angstrom": [[9.02, 7.674, 6.29], [8.35, 7.849, 12.499], [3.257, 7.116, 10.88], [6.569, 7.898, 8.9], [5.704, 0.952, 7.942], [1.994, 0.55, 12.788], [7.273, 6.596, 12.688], [2.588, 1.773, 9.787], [7.184, 9.766, 6.352], [5.627, 4.313, 5.724], [6.888, 3.154, 7.609], [10.28, 4.804, 12.651], [9.786, 10.264, 6.25], [10.114, 6.482, 6.628], [3.222, 9.884, 6.57], [6.782, 3.162, 5.981], [9.866, 7.314, 12.866], [1.917, 6.431, 13.119], [4.653, 4.762, 6.99], [9.652, 3.538, 6.265], [5.7, 6.132, 10.61], [0.776, 6.504, 10.778], [3.261, 10.345, 8.122], [5.979, 2.842, 9.986], [5.919, 5.865, 12.178], [2.199, 6.256, 9.973], [1.92, 9.795, 10.408], [0.439, 6.251, 12.326], [9.175, 4.836, 8.887], [6.327, 1.685, 5.49], [5.993, 0.391, 6.418], [6.762, 10.133, 10.299], [2.786, 10.105, 11.74], [0.166, 2.249, 6.123], [3.303, 5.57, 6.565], [9.915, 4.218, 10.176], [5.41, 5.811, 7.956], [2.508, 6.942, 6.982], [3.029, 8.786, 12.776], [6.62, 2.958, 11.506], [7.641, 8.92, 9.613], [2.224, 7.022, 8.575], [3.272, 8.268, 6.49], [9.987, 6.098, 8.22], [8.67, 9.215, 6.781], [1.891, 0.118, 5.949], [8.36, 8.216, 10.898], [4.352, 3.371, 7.826], [8.212, 3.18, 11.7], [10.084, 5.055, 5.818], [0.534, 0.724, 6.652], [0.242, 2.372, 12.067], [1.067, 7.062, 6.271], [4.231, 0.099, 11.191], [5.94, 4.225, 12.307], [8.748, 9.251, 8.402], [8.274, 3.358, 5.409], [9.363, 3.619, 7.848], [5.638, 2.512, 8.415], [6.288, 1.509, 12.141], [5.803, 0.031, 11.579], [4.609, 6.465, 13.011], [9.779, 3.599, 11.667], [4.597, 10.316, 5.85], [0.81, 0.624, 8.282], [6.348, 6.304, 9.156], [1.384, 2.029, 13.22], [3.249, 7.191, 12.46], [2.168, 0.381, 9.172], [7.698, 5.417, 9.151], [8.202, 9.026, 13.564], [2.611, 4.755, 9.842], [9.9, 1.26, 16.008], [8.333, 1.051, 14.948], [5.132, 2.346, 17.835], [1.97, 0.737, 23.158], [1.903, 1.518, 19.668], [0.289, 7.937, 19.94], [3.719, 7.136, 23.59], [3.719, 9.942, 23.531], [7.218, 9.944, 23.538], [7.221, 1.886, 23.589], [3.72, 4.693, 23.536], [3.712, 4.094, 16.428], [8.644, 10.254, 18.472], [1.429, 5.352, 18.517], [8.96, 4.74, 21.582], [6.747, 9.221, 16.072], [8.969, 7.461, 21.775], [8.969, 0.739, 23.161], [5.468, 9.988, 21.577], [2.188, 2.319, 17.85], [3.824, 5.693, 19.352], [5.352, 1.456, 19.572], [9.305, 2.3, 17.643], [1.97, 5.987, 23.163], [0.428, 0.256, 19.278], [5.319, 7.717, 17.892], [8.959, 9.988, 21.577], [7.046, 8.114, 19.929], [7.218, 4.695, 23.544], [5.469, 4.739, 21.582], [5.471, 0.738, 23.162], [7.245, 2.133, 19.928], [5.613, 6.623, 19.699], [5.865, 9.608, 12.87], [3.72, 1.884, 23.588], [0.221, 3.324, 22.063], [6.779, 10.394, 14.536], [2.048, 6.946, 19.561], [1.967, 4.735, 21.58], [5.792, 10.264, 18.576], [3.722, 8.573, 22.06], [1.971, 2.209, 21.771], [5.47, 7.46, 21.777], [1.967, 9.984, 21.576], [3.937, 9.3, 18.244], [10.475, 9.062, 18.201], [0.218, 9.943, 23.528], [0.221, 7.136, 23.588], [3.441, 0.008, 16.698], [5.338, 1.259, 15.036], [0.22, 8.572, 22.059], [3.538, 0.344, 19.504], [7.22, 3.329, 22.066], [9.144, 1.481, 19.489], [7.221, 7.137, 23.591], [3.721, 3.324, 22.062], [0.187, 10.013, 16.419], [2.973, 4.156, 18.33], [0.222, 1.884, 23.588], [8.968, 5.99, 23.166], [5.472, 2.211, 21.777], [3.759, 8.153, 20.0], [7.244, 8.865, 17.994], [5.471, 5.988, 23.167], [8.97, 2.212, 21.775], [0.219, 4.694, 23.534], [6.816, 5.436, 18.823], [4.046, 1.908, 16.299], [3.646, 2.944, 19.97], [1.97, 7.458, 21.773], [0.221, 2.734, 20.019], [7.219, 8.578, 22.063], [8.998, 7.807, 17.629], [4.85, 5.964, 16.68], [2.983, 9.659, 14.83], [2.629, 3.015, 13.38], [9.29, 8.363, 15.39], [1.531, 3.32, 8.525], [3.399, 3.26, 11.304], [2.035, 8.303, 18.039], [0.679, 1.923, 14.678], [2.772, 4.878, 14.629], [8.021, 3.966, 18.024], [9.073, 6.09, 19.548]]}, "structure_after_r2SCAN": {"cell_angstrom": [10.5, 10.5, 29.0], "elements": "O Si O O O O O O O O O O O Si Si Si O O Si Si O O O O Si Si O Si Si O Si O Si O O O O Si O Si Si O O O Si O O O O O Si O O O O O O O Si O Si O Si O O Si Si Si Si O O O Hf O O Hf Hf O O O O O O O O O O O O Hf O O O Hf O Hf O O O O O O Hf O Hf O O Hf Hf Hf O O Hf O O O Hf Hf O O O O Hf O Hf Hf O Hf O Hf O Hf O O Hf Hf O O O Hf O O O Hf O Ag Ag O Ag Ag Ag O O Ag Ag Ag", "tags": "011001110001000011001101111100011001001110000010100101100001111000110011111211222221112122211112112122211122112122221122112121221122211222111212111111111111", "positions_angstrom": [[9.02, 7.674, 6.29], [8.403, 7.732, 12.422], [3.306, 7.012, 10.868], [6.569, 7.898, 8.9], [5.704, 0.952, 7.942], [1.959, 0.413, 12.753], [7.336, 6.482, 12.646], [2.586, 1.754, 9.823], [7.184, 9.766, 6.352], [5.627, 4.313, 5.724], [6.888, 3.154, 7.609], [10.33, 4.67, 12.65], [9.786, 10.264, 6.25], [10.114, 6.482, 6.628], [3.222, 9.884, 6.57], [6.782, 3.162, 5.981], [9.925, 7.185, 12.76], [1.962, 6.315, 13.104], [4.653, 4.762, 6.99], [9.652, 3.538, 6.265], [5.715, 6.1, 10.61], [0.858, 6.321, 10.746], [3.261, 10.345, 8.122], [5.977, 2.829, 9.979], [5.944, 5.799, 12.165], [2.274, 6.183, 9.924], [1.929, 9.746, 10.365], [0.505, 6.1, 12.29], [9.175, 4.836, 8.887], [6.327, 1.685, 5.49], [5.993, 0.391, 6.418], [6.802, 10.143, 10.244], [2.797, 9.997, 11.71], [0.166, 2.249, 6.123], [3.303, 5.57, 6.565], [9.882, 4.177, 10.178], [5.41, 5.811, 7.956], [2.508, 6.942, 6.982], [3.013, 8.686, 12.741], [6.593, 2.897, 11.501], [7.652, 8.909, 9.595], [2.224, 7.022, 8.575], [3.272, 8.268, 6.49], [9.987, 6.098, 8.22], [8.67, 9.215, 6.781], [1.891, 0.118, 5.949], [8.377, 8.16, 10.851], [4.352, 3.371, 7.826], [8.19, 3.112, 11.707], [10.084, 5.055, 5.818], [0.534, 0.724, 6.652], [0.19, 2.241, 12.02], [1.067, 7.062, 6.271], [4.242, -0.004, 11.185], [5.94, 4.168, 12.317], [8.748, 9.251, 8.402], [8.274, 3.358, 5.409], [9.363, 3.619, 7.848], [5.638, 2.512, 8.415], [6.251, 1.445, 12.11], [5.823, -0.034, 11.527], [4.657, 6.421, 13.014], [9.757, 3.503, 11.648], [4.597, 10.316, 5.85], [0.81, 0.624, 8.282], [6.348, 6.304, 9.156], [1.336, 1.879, 13.162], [3.288, 7.111, 12.447], [2.168, 0.381, 9.172], [7.698, 5.417, 9.151], [8.302, 8.859, 13.539], [2.749, 4.711, 9.654], [9.898, 0.907, 15.925], [8.298, 0.749, 14.943], [5.057, 1.843, 17.637], [1.911, 0.103, 22.976], [1.852, 0.981, 19.483], [0.221, 7.411, 19.739], [3.66, 6.502, 23.408], [3.66, 9.309, 23.349], [7.159, 9.311, 23.356], [7.162, 1.252, 23.407], [3.66, 4.06, 23.354], [3.583, 3.59, 16.264], [8.59, 9.739, 18.323], [1.333, 4.868, 18.294], [8.9, 4.106, 21.4], [6.71, 8.798, 15.929], [8.909, 6.828, 21.593], [8.91, 0.106, 22.979], [5.409, 9.354, 21.395], [2.077, 1.779, 17.661], [3.721, 5.153, 19.159], [5.283, 0.966, 19.364], [9.226, 1.848, 17.562], [1.911, 5.354, 22.981], [0.365, -0.279, 19.142], [5.252, 7.248, 17.696], [8.899, 9.355, 21.394], [7.005, 7.52, 19.74], [7.158, 4.062, 23.362], [5.409, 4.106, 21.399], [5.412, 0.104, 22.98], [7.178, 1.65, 19.761], [5.492, 6.118, 19.47], [5.977, 9.421, 12.715], [3.66, 1.25, 23.406], [0.161, 2.69, 21.881], [6.782, 10.064, 14.471], [1.986, 6.44, 19.337], [1.908, 4.102, 21.398], [5.754, 9.76, 18.434], [3.662, 7.94, 21.878], [1.911, 1.575, 21.589], [5.41, 6.827, 21.595], [1.908, 9.35, 21.393], [3.888, 8.824, 18.042], [10.422, 8.576, 18.033], [0.158, 9.31, 23.346], [0.161, 6.502, 23.406], [3.428, -0.479, 16.506], [5.295, 0.89, 14.865], [0.161, 7.939, 21.876], [3.486, -0.188, 19.351], [7.16, 2.695, 21.883], [9.08, 0.956, 19.357], [7.162, 6.504, 23.409], [3.661, 2.691, 21.88], [0.149, 9.6, 16.251], [2.848, 3.634, 18.137], [0.162, 1.251, 23.405], [8.909, 5.356, 22.984], [5.413, 1.578, 21.594], [3.711, 7.599, 19.796], [7.175, 8.364, 17.832], [5.411, 5.355, 22.984], [8.91, 1.579, 21.592], [0.159, 4.06, 23.352], [6.6, 4.944, 18.445], [3.956, 1.429, 16.094], [3.561, 2.402, 19.777], [1.91, 6.824, 21.591], [0.171, 2.19, 19.847], [7.16, 7.944, 21.88], [8.948, 7.307, 17.438], [5.005, 5.351, 16.458], [1.971, 9.361, 14.857], [2.567, 2.87, 13.36], [9.211, 7.724, 15.268], [1.557, 3.268, 8.468], [3.148, 3.434, 11.348], [1.97, 7.822, 17.836], [0.63, 1.688, 14.615], [2.76, 4.759, 14.611], [7.878, 3.472, 17.823], [8.99, 5.548, 19.332]]}, "run_times": ["melt and quench of 2 cells with the learned potential PET-MAD, 64 runs (156 atoms): 2,082 to 5,046 s each on 4 vCPUs (AMD EPYC, Intel Xeon).", "r²SCAN relaxation, 124 runs (156 atoms): 103 to 966 s each on 16 vCPUs (AMD EPYC, Intel Xeon).", "HSE06 single point, 4 runs (156 atoms): 426 to 676 s each on 16 vCPUs (AMD EPYC, Intel Xeon)."]}